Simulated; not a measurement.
{"formula": "RhSCl", "space_group": "P3m1", "property": "electric field gradients and quadrupole couplings", "method": {"name": "r²SCAN+rVV10", "program": "dft", "known_error": "In our tests on 74 crystals, 83 quadrupole couplings of various elements lay typically 10% from the measured ones, and within 25% four times in five, though small ones can be far off."}, "notes": ["The gradients are for atoms at rest. Vzz is the tensor's principal value of largest size. A coupling is the size of eQVzz/h, for the isotope's tabulated quadrupole moment Q (Stone, IAEA, INDC(NDS)-0833, 2021).", "The remaining notes are on the crystal's structure and ground state.", "In our tests on compounds of Rh, Ir, Pd, Pt or Au with oxygen or a halogen, the gap in r²SCAN+rVV10 was typically 30 to 50% narrower than HSE06's, which may itself be too wide."], "caution": "The crystal's structure or ground state is in some doubt; see the notes after the results.", "structure": {"cell": {"a": 3.384, "c": 5.791}, "sites": [["Rh", "1a", 0, 0, 0], ["S", "1b", "1/3", "2/3", 0.2054], ["Cl", "1c", "2/3", "1/3", 0.729]], "relaxed_in": "r²SCAN+rVV10", "starting_structure": "a calculated one from the Alexandria database"}, "values": {"sites": {"Rh": {"Vzz_1e21_V_per_m2": -3.55, "asymmetry": 0.0}, "S": {"Vzz_1e21_V_per_m2": -9.9, "asymmetry": 0.0, "isotope": "33S", "quadrupole_coupling_size_MHz": 16.6, "highest_NQR_line_MHz": 8.3}, "Cl": {"Vzz_1e21_V_per_m2": 6.09, "asymmetry": 0.0, "Vzz_axis": "along c", "isotope": "35Cl", "quadrupole_coupling_size_MHz": 12.0, "highest_NQR_line_MHz": 6.01}}}, "ground_state": {"method": "r²SCAN+rVV10", "program": "dft", "energy_above_hull_meV_per_atom": 11, "magnetic_order": "none"}, "notes_on_the_results": {"notes": ["By Löwdin's projections, Cl's p orbital along the axis of Vzz holds 1.75 electrons, and the two across it 1.82 each on average. These counts move charge from anions to cations, so they compare only between sites with like neighbours, and to about 0.03 electron. In our tests an imbalance of under 0.2 electron followed the gradient poorly.", "The remaining notes are on the crystal's structure and ground state.", "The crystal lies 11 meV per atom above another structure of this formula, one from our own calculations in space group R-3m."]}, "run_times": {"this_property": ["r²SCAN+rVV10 single point with electric field gradients (3 atoms, 847 k-points): 7 s on 4 vCPUs (Intel Xeon).", "r²SCAN+rVV10 single point (3 atoms, 847 k-points): 9 s on 4 vCPUs (Intel Xeon).", "Together these used 64 vCPU-seconds."]}}